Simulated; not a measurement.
{"formula": "Ag5Bi2F12", "space_group": "C2/m", "property": "phonon spectrum", "method": {"name": "harmonic phonons by finite displacements in r²SCAN", "program": "Our DFT code for the forces and phonopy 4.13 for the interpolation, with our own scripts for the force constants and sums", "known_error": "In our tests of r²SCAN, 11 of 136 crystals with a measured structure had an imaginary mode, and in 7 crystals whose lowest mode was at 20i to 73i cm⁻¹, VASP's lay within 9 cm⁻¹ of it."}, "notes": ["The force constants are from frozen waves at 6 distinct wavevectors, on a superlattice that is at least 11 Å across.", "The LO–TO splitting is from Born charges and ε∞ found by perturbation theory in our DFT code with PBEsol+U, on the crystal as relaxed in PBEsol+U, with a U of 5 eV on Ag, so the longitudinal modes and the highest frequency are less sure than the rest.", "The optical frequencies at Γ are without the shift of the longitudinal modes.", "The zone's boundary is listed only where a wave doubles the cell.", "The dispersion's lines are in the reciprocal axes of the conventional cell, and run from Γ up to the wave that doubles the primitive cell. A point with * is interpolated, which is least sure for the lowest branches, and can make a real mode imaginary. At ζ = 0 the longitudinal modes have their shift for that direction.", "A negative frequency is an imaginary one.", "Wavevectors q are in the reciprocal axes of the conventional cell.", "The vibrations are calculated without spin–orbit coupling, which can shift them with such heavy atoms.", "The remaining notes are on the crystal's structure and ground state.", "r²SCAN can choose the wrong magnetic order, or give one to a crystal that really has none."], "caution": "Some of these results are doubtful; see the notes after them.", "structure": {"cell": {"a": 7.981, "b": 7.58, "c": 9.079, "beta": 95.97}, "sites": [["Ag", "2a", 0, 0, 0], ["Ag", "4i", 0.3126, 0, 0.1668], ["Ag", "4i", 0.3135, 0, 0.8475], ["Bi", "4h", 0, 0.2416, 0.5], ["F", "4i", -0.0847, 0, 0.3635], ["F", "4i", 0.4566, 0, 0.6419], ["F", "8j", 0.1052, 0.2209, -0.1067], ["F", "8j", 0.2692, 0.3125, 0.6388]], "relaxed_in": "r²SCAN", "starting_structure": "a calculated one from the Alexandria database"}, "values": {"has_imaginary_modes": true, "most_imaginary_frequency_cm-1": -53, "most_imaginary_at": "q = (1, 0, 0)", "highest_frequency_cm-1": 444, "optical_frequencies_at_gamma_cm-1": [-25, 15, 21, 40, 54, 55, 67, 74, 78, 83, 84, 86, 98, 101, 103, 107, 112, 113, 122, 129, 131, 135, 138, 146, 156, 158, 163, 164, 165, 169, 178, 184, 200, 212, 217, 219, 221, 224, 232, 234, 265, 267, 282, 283, 296, 302, 302, 332, 332, 355, 367, 378, 407, 423], "highest_longitudinal_frequency_at_gamma_cm-1": 444, "frequencies_at_zone_boundary_cm-1": {"q = (1, 0, 0)": [-53, -42, -34, -27, 24, 31, 38, 51, 56, 58, 61, 62, 77, 84, 85, 93, 98, 105, 112, 113, 122, 128, 131, 136, 137, 144, 152, 153, 157, 164, 169, 171, 176, 177, 183, 204, 210, 219, 228, 230, 231, 247, 262, 270, 275, 291, 293, 299, 305, 327, 330, 331, 344, 360, 382, 400, 415], "q = (1, 0, 1/2)": [-48, -43, -36, -31, 28, 33, 40, 47, 47, 49, 63, 65, 66, 87, 88, 97, 103, 107, 111, 113, 123, 124, 129, 134, 144, 145, 146, 156, 162, 165, 165, 171, 181, 182, 198, 199, 205, 216, 227, 232, 236, 238, 250, 264, 267, 291, 292, 315, 317, 322, 327, 335, 341, 360, 381, 401, 415], "q = (0, 0, 1/2)": [-29, -8, 19, 31, 35, 43, 47, 50, 56, 57, 64, 71, 73, 84, 90, 100, 100, 107, 110, 116, 122, 127, 130, 140, 142, 142, 148, 149, 149, 157, 164, 164, 168, 182, 196, 201, 218, 220, 224, 226, 229, 231, 241, 245, 270, 282, 295, 299, 303, 311, 332, 351, 366, 381, 396, 407, 422], "q = (1/2, 1/2, 1/2)": [-27, -16, 17, 32, 41, 49, 56, 56, 61, 63, 67, 80, 82, 90, 99, 103, 110, 113, 116, 117, 121, 126, 129, 131, 133, 137, 143, 149, 159, 162, 174, 177, 181, 186, 190, 199, 207, 219, 223, 231, 234, 248, 253, 258, 273, 282, 291, 293, 303, 324, 326, 335, 341, 362, 387, 399, 430], "q = (1/2, 1/2, 0)": [-23, -17, -10, 13, 47, 51, 51, 61, 65, 68, 73, 78, 82, 88, 96, 102, 109, 112, 115, 122, 123, 128, 130, 130, 133, 140, 142, 149, 155, 164, 168, 169, 185, 190, 190, 193, 211, 218, 227, 230, 242, 247, 253, 254, 275, 286, 287, 291, 310, 313, 326, 336, 345, 362, 388, 398, 430]}, "dispersion_cm-1": {"(ζ, 0, 0)": {"ζ = 0": [-25, 0, 0, 0, 15, 32, 54, 55, 59, 67, 78, 80, 83, 86, 94, 99, 101, 107, 112, 113, 122, 124, 129, 135, 138, 145, 156, 158, 161, 164, 165, 169, 173, 178, 199, 212, 217, 219, 220, 224, 232, 234, 265, 267, 274, 282, 296, 298, 302, 312, 332, 334, 355, 374, 378, 407, 423], "ζ = 1/2*": [-39, -31, 18, 34, 35, 41, 49, 53, 61, 66, 67, 77, 78, 81, 89, 97, 102, 106, 114, 119, 125, 131, 131, 134, 136, 143, 151, 155, 159, 166, 171, 177, 181, 183, 186, 195, 210, 219, 225, 226, 235, 239, 250, 255, 273, 285, 298, 303, 309, 320, 326, 339, 351, 367, 379, 404, 421], "ζ = 1": [-53, -42, -34, -27, 24, 31, 38, 51, 56, 58, 61, 62, 77, 84, 85, 93, 98, 105, 112, 113, 122, 128, 131, 136, 137, 144, 152, 153, 157, 164, 169, 171, 176, 177, 183, 204, 210, 219, 228, 230, 231, 247, 262, 270, 275, 291, 293, 299, 305, 327, 330, 331, 344, 360, 382, 400, 415]}, "(0, ζ, 0)": {"ζ = 0": [-25, 0, 0, 0, 20, 21, 40, 54, 55, 68, 74, 78, 83, 84, 86, 99, 101, 103, 107, 112, 113, 122, 130, 131, 135, 146, 148, 156, 158, 163, 165, 169, 178, 184, 200, 210, 212, 219, 221, 224, 229, 232, 245, 267, 282, 283, 291, 296, 302, 303, 332, 332, 355, 367, 405, 407, 444], "ζ = 1/2*": [-34, -16, 8, 17, 35, 38, 41, 53, 58, 70, 75, 80, 81, 85, 91, 100, 101, 108, 109, 120, 121, 124, 128, 134, 135, 141, 147, 148, 151, 156, 165, 173, 176, 185, 200, 201, 208, 218, 226, 234, 236, 240, 253, 267, 270, 283, 295, 295, 304, 317, 326, 336, 344, 360, 395, 396, 434], "ζ = 1": [-53, -42, -34, -27, 24, 31, 38, 51, 56, 58, 61, 62, 77, 84, 85, 93, 98, 105, 112, 113, 122, 128, 131, 136, 137, 144, 152, 153, 157, 164, 169, 171, 176, 177, 183, 204, 210, 219, 228, 230, 231, 247, 262, 270, 275, 291, 293, 299, 305, 327, 330, 331, 344, 360, 382, 400, 415]}, "(0, 0, ζ)": {"ζ = 0": [-25, 0, 0, 0, 15, 25, 54, 55, 56, 67, 75, 78, 83, 84, 86, 99, 102, 107, 112, 113, 119, 122, 129, 131, 135, 138, 147, 156, 158, 163, 164, 165, 169, 178, 194, 212, 212, 217, 219, 221, 224, 232, 234, 265, 267, 282, 296, 302, 302, 308, 332, 355, 367, 378, 385, 407, 423], "ζ = 1/4*": [-28, 8, 15, 20, 26, 32, 51, 53, 57, 60, 69, 75, 78, 83, 90, 99, 104, 106, 108, 118, 121, 124, 130, 134, 137, 140, 147, 152, 154, 162, 164, 165, 169, 180, 195, 205, 217, 218, 223, 224, 225, 232, 234, 258, 269, 282, 295, 300, 302, 310, 332, 353, 367, 379, 389, 408, 422], "ζ = 1/2": [-29, -8, 19, 31, 35, 43, 47, 50, 56, 57, 64, 71, 73, 84, 90, 100, 100, 107, 110, 116, 122, 127, 130, 140, 142, 142, 148, 149, 149, 157, 164, 164, 168, 182, 196, 201, 218, 220, 224, 226, 229, 231, 241, 245, 270, 282, 295, 299, 303, 311, 332, 351, 366, 381, 396, 407, 422]}}, "density_of_states": {"bin_width_cm-1": 25, "percent_of_modes": [2, 5, 8, 8, 10, 10, 9, 6, 5, 7, 4, 5, 5, 4, 2, 3, 2, 1], "percent_imaginary": 4.0}, "mean_frequency_cm-1": null, "zero_point_energy_meV_per_atom": null, "vibrational_entropy_J_per_K_mol_atoms": null, "isochoric_heat_capacity_J_per_K_mol_atoms": null}, "ground_state": {"method": "r²SCAN", "program": "our DFT code", "energy_above_hull_meV_per_atom": 78, "magnetic_order": "ferromagnetic", "kind_of_order_is_decided_in_this_method": false}, "notes_on_the_results": {"notes": ["There are imaginary modes at 6 of the 6 wavevectors that were calculated. The lowest calculated mode is 53i cm⁻¹ at the zone-boundary point q = (1, 0, 0). It has 52% of its kinetic energy on Ag and 41% on F. F moves furthest. So the crystal would distort at 0 K, unless zero-point motion prevents it. Heat can make such a structure stable, which harmonic phonons can't show.", "The sums over the modes don't count as values, since they need every mode to be real. With every imaginary mode, which is 4.0% of all, taken as a real one of the same size, the sums over the zone give a mean frequency of 177 cm⁻¹, a zero-point energy of 32.9 meV per atom, and at 298 K an entropy of 36.2 and a heat capacity of 23.1 J/(K·mol of atoms). The lowest gap in the spectrum runs from 408 to 415 cm⁻¹.", "The forces are those of its calculated ferromagnetic order at 0 K.", "The remaining notes are on the crystal's structure and ground state.", "The crystal's relaxation moved far from the starting structure.", "The magnetic order is undecided, since the lowest states are too close to rank with confidence.", "The gap depends on the order: in r²SCAN and on the same k-points, another state, with opposed spins and no net moment, has a gap that is 0.06 eV wider.", "Without a U, the gap in r²SCAN of a compound with moments on an open d shell can be several times too narrow."]}, "run_times": {"this_property": ["Our DFT code, r²SCAN single point, 149 runs (spin-polarised): from 40 s (19 atoms, 240 k-points) to 7.0 min (38 atoms, 120 k-points) on 16 vCPUs, summing to 6.9 h.", "Our DFT code, PBEsol+U single point, 4 runs (19 atoms, spin-polarised): from 8 s (18 k-points, light settings) to 16 s (30 k-points) on 4 vCPUs (AMD EPYC), summing to 46 s.", "Our DFT code, PBEsol+U single point, 2 runs (19 atoms, spin-polarised): 22 s (147 k-points) and 27 s (144 k-points) on 16 vCPUs (Intel Xeon).", "Our DFT code, PBEsol+U search for the lowest filling of the orbitals, 2 runs (19 atoms, spin-polarised, light settings): 11 s (8 k-points) and 14 s (12 k-points) on 4 vCPUs (AMD EPYC).", "Our DFT code, PBEsol+U relaxation (19 atoms, 72 k-points, spin-polarised, 8 steps): 27 s on 16 vCPUs (AMD EPYC).", "Our DFT code, PBEsol+U single point with band energies, 3 runs (19 atoms, 147 k-points, spin-polarised): from 15 s (bands at 27 k-points) to 30 s (bands at 144 k-points) on 16 vCPUs (AMD EPYC), summing to 60 s.", "Our DFT code, PBEsol+U DFPT permittivity and Born charges with their ground state (19 atoms, 147 k-points, further k-points of its own for the field's response, spin-polarised): 2.7 min on 16 vCPUs (Intel Xeon).", "phonopy, phonon spectrum and thermal properties from given force constants (19 atoms): 13 s on 4 vCPUs (Intel Xeon).", "phonopy, phonon density of states from given force constants (19 atoms): 4 s on 4 vCPUs (Intel Xeon).", "phonopy, phonon dispersion from given force constants (19 atoms): 2 s on 4 vCPUs (Intel Xeon).", "Together these used 112 vCPU-hours."]}}